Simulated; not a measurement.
{"material": "amorphous SiO₂/largely crystalline HfO₂ with an oxide layer of 50% Ga and 50% Ta", "family": "dipole layers between amorphous silica and largely crystalline hafnia", "design": {"dopant": "Ta", "codopant": "Ga", "share": 50}, "added_cations_1e14_per_cm2": {"Ga": 3.63, "Ta": 3.63}, "method": "Learned potentials made this structure. NEP89 quenched the two films, and PET-MAD relaxed them, and then, with every mass set to 25 u, melted the middle of the stack at 5000 K, held it at 3200 K for 4.5 ps, cooled it to 1400 K in 9 ps and then to 100 K, and relaxed it. r²SCAN at 500 eV (PAW, Γ point, dipole correction) then relaxed it for up to 12 steps, towards 0.12 eV/Å. Atoms tagged 0 stayed where the potentials put them, and those tagged 2 moved as one body. The undoped stacks' and crystalline oxides' values were calculated beforehand in the DFT code, with the same PAW files. A threshold shift is the vacuum step of a blank, which is the same stack with a layer of HfO₂, less this stack's.", "check_against_measurements": "This method missed its check: for six elements, differences between mean shifts were 0.32 V off, where 0.25 was allowed and predicting no change gives 0.44. That supports a large change's direction, and not its size. The other quantities are unchecked. No measured shift was compared for Ga.", "limits": "There is no silicon channel, gate metal or fixed charge, and the layer was put at the interface by hand. The potentials have no explicit long-range electrostatics. PET-MAD's energies favour large dipoles more than r²SCAN's do, so it probably exaggerates differences between layers. The slab's free faces can set its gap. The melt's height is fixed by an assumed volume for each oxide, which the added thickness mostly repeats.", "note": "This is one small glass. Its step scatters from glass to glass by 0.6 to 1.2 V, depending on the layer, so only the mean of many is a prediction. A state's shares are as the DFT code divides it among the atoms, and another division would give other shares.", "zero_of_the_shifts": "The blank only adds HfO₂ to HfO₂, which should shift nothing, yet its vacuum step lies 0.26 ± 0.05 V from that of the stack with no layer, for an unknown cause. So the zero of these shifts is unsure by about that much, and those from the blank were mostly more negative than the measured ones.", "threshold_shift_of_all_cells_V": {"mean": 0.022, "standard_error": 0.058, "cells": 127, "mean_from_the_stack_with_no_layer": 0.29}, "r2SCAN": {"vacuum_step_hafnia_less_silica_eV": -1.609, "slab_gap_eV": 3.906, "highest_filled_state_shares": {"O": 0.96, "Si": 0.02, "Hf": 0.01, "Ga": 0.01, "Ta": 0.01}, "lowest_empty_state_shares": {"O": 0.36, "Si": 0.0, "Hf": 0.26, "Ga": 0.0, "Ta": 0.37}, "threshold_shift_V": 0.186, "largest_force_left_eV_per_angstrom": 0.071, "dopants": {"Ga": {"effective_coordination_number": 3.64, "oxygen_bond_angstrom": 1.824, "share_of_its_oxygens_on_Si": 0.57, "share_of_its_oxygens_on_Hf": 0.64}, "Ta": {"effective_coordination_number": 4.59, "oxygen_bond_angstrom": 1.916, "share_of_its_oxygens_on_Si": 0.15, "share_of_its_oxygens_on_Hf": 0.85}}, "Si_O_Si_bridges": 41, "oxygens_on_one_Si": 14, "O_O_bonds": 0}, "structure_from_the_learned_potentials": {"cell_angstrom": [10.5, 10.5, 29.0], "elements": "O O Si O O O O O O Si Si O Si Si Si O O O Si O O O Si O O O Si Si O O Si O O O Si O Si O O Si O O O O O Si O Si O Si Si O O Si Si Si O O O O O Si O O O O Si Si O O O O Hf Hf O Hf O O Hf O Hf O O Hf Hf O Hf O Hf O O O O O O Hf O O O O O Hf O Hf O O Hf Hf O O Hf O O O O O O O O O Hf O O O O Hf O O Hf Hf Hf O O Hf O Hf Hf O O O O O Hf O O Ga Ga Ta O O O O Ta O O O O O Ga O O O Ta Ga Ta O O O", "tags": "100001000111110101000100000111101001000111011101100111001001000100101010111212121111222121222211111122111121212122212122121122121111222222221122111111111111111111111111", "positions_angstrom": [[5.174, 4.262, 10.02], [2.27, 1.735, 8.239], [4.449, 5.534, 6.041], [8.019, 7.15, 5.049], [8.524, 3.012, 6.273], [9.21, 7.281, 11.697], [5.318, 6.712, 5.301], [0.569, 9.319, 8.489], [6.514, 10.289, 7.539], [2.913, 0.777, 9.377], [3.068, 6.878, 11.758], [5.738, 8.848, 9.562], [0.41, 1.326, 14.322], [3.171, 0.229, 14.965], [6.81, 8.898, 8.357], [0.908, 2.826, 14.756], [5.598, 1.404, 5.676], [8.33, 9.013, 9.01], [6.651, 0.181, 5.941], [6.735, 7.722, 7.247], [9.37, 0.597, 7.692], [9.989, 4.934, 12.788], [8.494, 4.187, 7.386], [1.124, 5.967, 8.164], [9.398, 8.479, 6.74], [2.342, 7.92, 7.018], [1.857, 1.486, 6.651], [9.8, 3.484, 10.002], [4.348, 1.402, 9.804], [2.355, 4.779, 14.743], [8.755, 6.001, 12.673], [7.057, 4.287, 8.086], [3.662, 2.793, 11.747], [2.818, 5.676, 5.947], [5.484, 4.293, 8.431], [0.072, 4.898, 10.306], [4.62, 2.615, 6.174], [8.17, 0.663, 5.504], [8.886, 5.684, 6.97], [5.357, 9.056, 11.144], [2.268, 7.223, 13.113], [3.71, 5.385, 11.927], [1.88, 10.378, 6.419], [4.302, 7.895, 11.508], [0.302, 2.254, 10.253], [1.42, 5.521, 9.688], [4.791, 5.529, 7.637], [0.482, 0.968, 11.182], [4.706, 10.438, 11.728], [1.972, 9.331, 7.653], [1.638, 6.504, 6.698], [8.432, 3.098, 10.702], [0.217, 1.419, 12.712], [3.772, 4.174, 10.864], [9.27, 1.555, 6.369], [6.573, 7.714, 5.627], [2.575, 4.366, 9.787], [0.367, 1.914, 6.092], [4.869, 4.063, 5.442], [6.056, 2.096, 12.126], [4.868, 2.918, 7.775], [9.285, 6.987, 6.087], [3.149, 9.836, 8.645], [10.285, 3.353, 20.258], [9.59, 3.572, 8.414], [6.321, 9.27, 5.154], [4.716, 1.54, 11.387], [9.541, 9.507, 7.996], [1.98, 0.505, 10.705], [3.066, 2.214, 5.854], [3.843, 9.407, 14.363], [0.346, 6.641, 5.696], [5.062, 9.552, 19.788], [8.326, 10.106, 19.602], [10.064, 5.995, 20.314], [3.134, 0.682, 22.414], [3.07, 2.949, 16.647], [8.384, 9.773, 21.935], [3.162, 1.44, 18.179], [6.633, 7.368, 23.948], [8.372, 10.071, 15.711], [7.022, 5.533, 16.07], [3.157, 0.312, 16.556], [6.181, 1.924, 14.389], [10.134, 5.929, 22.425], [3.13, 4.555, 23.899], [8.387, 3.264, 23.522], [6.838, 9.008, 11.821], [4.885, 8.516, 23.519], [6.707, 5.853, 20.292], [1.385, 7.045, 22.133], [4.882, 1.8, 22.128], [4.884, 7.047, 22.13], [3.132, 9.805, 23.882], [10.472, 5.294, 15.699], [1.211, 9.647, 19.813], [5.109, 3.895, 14.872], [7.71, 10.408, 17.656], [6.285, 2.363, 16.464], [4.988, 0.359, 18.28], [10.132, 7.367, 23.948], [3.134, 5.928, 22.425], [1.172, 0.639, 18.401], [1.29, 3.985, 16.739], [9.636, 8.541, 19.632], [7.061, 8.486, 19.791], [6.633, 5.932, 22.422], [8.864, 6.448, 16.006], [10.138, 2.115, 23.942], [10.152, 3.031, 17.314], [8.384, 8.519, 23.52], [6.62, 3.889, 18.4], [8.389, 4.524, 21.942], [1.388, 1.799, 22.123], [1.379, 9.771, 21.935], [1.466, 5.526, 18.0], [6.636, 9.811, 23.891], [7.445, 5.29, 12.084], [4.889, 9.772, 21.936], [10.139, 4.557, 23.899], [1.194, 4.759, 19.866], [3.134, 2.112, 23.948], [8.478, 6.355, 18.085], [3.182, 5.5, 20.15], [4.88, 4.521, 21.943], [4.883, 3.264, 23.523], [6.579, 0.535, 20.276], [6.634, 4.558, 23.893], [5.096, 4.611, 19.716], [6.483, 1.774, 18.42], [3.097, 6.885, 18.092], [2.996, 7.28, 16.221], [8.382, 7.048, 22.131], [10.136, 0.68, 22.415], [6.634, 2.118, 23.944], [1.384, 8.515, 23.52], [6.634, 0.682, 22.416], [3.136, 7.365, 23.951], [10.133, 9.809, 23.89], [8.385, 1.799, 22.128], [3.115, 0.077, 20.11], [10.125, 0.483, 20.312], [1.387, 3.264, 23.521], [1.384, 4.52, 21.94], [1.627, 0.27, 14.473], [3.364, 3.262, 14.797], [7.499, 3.474, 12.167], [8.72, 9.067, 11.917], [8.972, 9.476, 13.614], [6.712, 0.125, 14.815], [4.552, 5.262, 17.777], [1.797, 8.051, 18.992], [10.323, 2.103, 18.932], [8.489, 6.674, 14.1], [9.719, 0.926, 15.308], [4.537, 7.911, 18.957], [9.892, 10.252, 10.972], [3.958, 1.55, 14.291], [3.005, 7.859, 14.589], [8.443, 1.774, 19.01], [9.113, 8.341, 16.239], [2.0, 6.802, 10.525], [5.825, 4.342, 16.637], [0.643, 4.63, 14.068], [8.38, 6.961, 19.752], [1.783, 3.069, 18.794], [7.761, 2.89, 13.865], [4.634, 2.685, 19.244]]}, "structure_after_r2SCAN": {"cell_angstrom": [10.5, 10.5, 29.0], "elements": "O O Si O O O O O O Si Si O Si Si Si O O O Si O O O Si O O O Si Si O O Si O O O Si O Si O O Si O O O O O Si O Si O Si Si O O Si Si Si O O O O O Si O O O O Si Si O O O O Hf Hf O Hf O O Hf O Hf O O Hf Hf O Hf O Hf O O O O O O Hf O O O O O Hf O Hf O O Hf Hf O O Hf O O O O O O O O O Hf O O O O Hf O O Hf Hf Hf O O Hf O Hf Hf O O O O O Hf O O Ga Ga Ta O O O O Ta O O O O O Ga O O O Ta Ga Ta O O O", "tags": "100001000111110101000100000111101001000111011101100111001001000100101010111212121111222121222211111122111121212122212122121122121111222222221122111111111111111111111111", "positions_angstrom": [[5.196, 4.283, 10.022], [2.27, 1.735, 8.239], [4.449, 5.534, 6.041], [8.019, 7.15, 5.049], [8.524, 3.012, 6.273], [9.452, 7.315, 11.774], [5.318, 6.712, 5.301], [0.569, 9.319, 8.489], [6.514, 10.289, 7.539], [2.961, 0.789, 9.373], [3.142, 6.909, 11.793], [5.768, 8.85, 9.583], [0.751, 1.355, 14.375], [3.515, 0.263, 15.02], [6.81, 8.898, 8.357], [1.282, 2.849, 14.792], [5.598, 1.404, 5.676], [8.336, 9.015, 9.004], [6.651, 0.181, 5.941], [6.735, 7.722, 7.247], [9.37, 0.597, 7.692], [10.395, 4.99, 12.841], [8.494, 4.187, 7.386], [1.124, 5.967, 8.164], [9.398, 8.479, 6.74], [2.342, 7.92, 7.018], [1.857, 1.486, 6.651], [9.83, 3.512, 9.997], [4.397, 1.402, 9.83], [2.716, 4.82, 14.848], [9.109, 6.002, 12.758], [7.057, 4.287, 8.086], [3.75, 2.813, 11.767], [2.818, 5.676, 5.947], [5.484, 4.293, 8.431], [0.068, 4.948, 10.288], [4.62, 2.615, 6.174], [8.17, 0.663, 5.504], [8.886, 5.684, 6.97], [5.463, 9.065, 11.177], [2.44, 7.279, 13.205], [3.769, 5.408, 11.947], [1.88, 10.378, 6.419], [4.385, 7.919, 11.54], [0.349, 2.31, 10.328], [1.442, 5.556, 9.706], [4.791, 5.529, 7.637], [0.571, 1.006, 11.226], [4.86, 10.471, 11.751], [1.972, 9.331, 7.653], [1.638, 6.504, 6.698], [8.453, 3.124, 10.676], [0.46, 1.408, 12.784], [3.808, 4.194, 10.883], [9.27, 1.555, 6.369], [6.573, 7.714, 5.627], [2.589, 4.392, 9.832], [0.367, 1.914, 6.092], [4.869, 4.063, 5.442], [6.161, 2.159, 12.156], [4.868, 2.918, 7.775], [9.285, 6.987, 6.087], [3.149, 9.836, 8.645], [10.77, 3.407, 20.363], [9.59, 3.572, 8.414], [6.321, 9.27, 5.154], [4.826, 1.574, 11.408], [9.541, 9.507, 7.996], [2.041, 0.524, 10.704], [3.066, 2.214, 5.854], [4.17, 9.428, 14.421], [0.346, 6.641, 5.696], [5.526, 9.616, 19.876], [8.803, 10.165, 19.696], [10.56, 6.054, 20.413], [3.627, 0.722, 22.517], [3.523, 3.031, 16.725], [8.877, 9.814, 22.038], [3.624, 1.507, 18.246], [7.125, 7.409, 24.051], [8.714, 10.099, 15.784], [7.425, 5.551, 16.167], [3.568, 0.39, 16.61], [6.478, 1.921, 14.468], [10.626, 5.97, 22.528], [3.623, 4.596, 24.002], [8.88, 3.305, 23.624], [6.957, 8.963, 11.834], [5.378, 8.557, 23.622], [7.196, 5.899, 20.391], [1.878, 7.086, 22.236], [5.375, 1.84, 22.231], [5.377, 7.088, 22.233], [3.624, 9.846, 23.985], [10.857, 5.324, 15.81], [1.696, 9.698, 19.915], [5.491, 3.935, 14.94], [8.143, 10.476, 17.755], [6.676, 2.41, 16.534], [5.441, 0.422, 18.363], [10.625, 7.408, 24.051], [3.627, 5.969, 22.528], [1.658, 0.69, 18.514], [1.73, 4.064, 16.824], [10.112, 8.6, 19.719], [7.546, 8.541, 19.894], [7.126, 5.972, 22.525], [9.252, 6.484, 16.1], [10.63, 2.155, 24.044], [10.64, 3.043, 17.397], [8.877, 8.56, 23.623], [7.057, 3.932, 18.472], [8.882, 4.564, 22.045], [1.881, 1.84, 22.226], [1.872, 9.811, 22.038], [1.963, 5.576, 18.097], [7.129, 9.852, 23.994], [7.77, 5.301, 12.228], [5.382, 9.812, 22.039], [10.631, 4.598, 24.002], [1.683, 4.813, 19.969], [3.627, 2.152, 24.051], [8.951, 6.404, 18.19], [3.662, 5.569, 20.268], [5.372, 4.562, 22.045], [5.376, 3.305, 23.626], [7.051, 0.592, 20.363], [7.127, 4.598, 23.996], [5.562, 4.667, 19.813], [6.96, 1.821, 18.49], [3.568, 6.97, 18.155], [3.447, 7.321, 16.271], [8.875, 7.089, 22.234], [10.629, 0.72, 22.518], [7.127, 2.158, 24.047], [1.877, 8.555, 23.622], [7.127, 0.723, 22.519], [3.629, 7.406, 24.054], [10.626, 9.85, 23.993], [8.878, 1.84, 22.231], [3.601, 0.114, 20.221], [10.607, 0.539, 20.416], [1.879, 3.304, 23.624], [1.877, 4.56, 22.043], [1.969, 0.299, 14.537], [3.744, 3.316, 14.854], [7.644, 3.489, 12.207], [8.845, 9.066, 11.973], [9.098, 9.485, 13.67], [7.004, 0.15, 14.97], [4.982, 5.323, 17.888], [2.262, 8.121, 19.055], [10.811, 2.153, 19.04], [8.89, 6.666, 14.198], [10.071, 0.932, 15.368], [5.019, 7.977, 19.03], [9.943, 10.322, 11.031], [4.282, 1.589, 14.336], [3.325, 7.881, 14.627], [8.924, 1.828, 19.104], [9.487, 8.38, 16.297], [2.038, 6.819, 10.583], [6.21, 4.372, 16.72], [0.991, 4.654, 14.166], [8.866, 7.011, 19.859], [2.257, 3.12, 18.901], [8.055, 2.801, 13.837], [5.08, 2.755, 19.339]]}, "run_times": ["melt and quench of 2 cells with the learned potential PET-MAD, 64 runs (168 atoms): 1,980 to 5,431 s each on 4 vCPUs (AMD EPYC, Intel Xeon).", "r²SCAN relaxation, 128 runs (168 atoms): 87 to 1,129 s each on 16 vCPUs (AMD EPYC, Intel Xeon).", "HSE06 single point, 4 runs (168 atoms): 411 to 964 s each on 16 vCPUs (AMD EPYC, Intel Xeon)."]}